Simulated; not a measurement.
{"formula": "IF7", "space_group": "Aea2", "property": "spin–orbit splittings at the band edges", "method": {"name": "r²SCAN with spin–orbit coupling", "program": "dft", "known_error": "In our tests on 11 semiconductors with no atom heavier than tellurium, r²SCAN's split-off energies were typically 5% under the measured ones (in Carrier and Wei, arXiv:cond-mat/0403409), while its gaps are usually too narrow, and its spin splittings have had only one test against measurement (Sakano et al., arXiv:1205.3005)."}, "notes": ["The bands, and so the gap, were made self-consistent with spin–orbit coupling, with no atom moved.", "Coordinates of k are in the reciprocal axes of the conventional cell.", "The remaining notes are on the crystal's structure and ground state.", "In a crystal of molecules, the gap in r²SCAN+rVV10 was typically 35 to 45% narrower than by G₀W₀ in our tests."], "caution": "The crystal's structure or ground state is in some doubt; see the notes after the results.", "values": {"r²SCAN_gap_without_the_coupling_eV": 2.69, "r²SCAN_gap_with_the_coupling_eV": 2.7, "valence_top_at": "near k = (0.5, 0.33, 0.5)", "conduction_bottom_at": "Γ", "valence_spin_splitting_meV": 1, "conduction_spin_splitting_meV": 0, "conduction_spin_splitting_coefficient_α_eV_Å": "under 0.05"}, "structure": {"cell": {"a": 8.797, "b": 8.451, "c": 5.931}, "sites": [["I", "4a", 0, 0, 0], ["F", "4a", 0, 0, 0.3152], ["F", "8b", 0.1005, 0.08, 0.745], ["F", "8b", 0.1675, 0.3736, 0.5114], ["F", "8b", 0.1043, 0.1825, 0.0907]], "relaxed_in": "r²SCAN+rVV10", "starting_structure": "a calculated one from the Materials Project"}, "ground_state": {"method": "r²SCAN+rVV10", "program": "dft", "energy_above_hull_meV_per_atom": 0, "magnetic_order": "none"}, "notes_on_the_results": {"notes": ["Without the coupling, neither edge is a threefold level that lies clear of the other bands, so no split-off energy is given.", "Spins at the valence edge: the band's two branches lie within 1 meV of each other. At the zone-boundary point k = (0.5, 0.5, 0.5) the level is fourfold, or nearly, so no one linear coefficient describes it.", "Spins at the conduction edge: the band's two branches lie within 1 meV of each other. Near Γ they have no splitting that is linear in k, or one with a coefficient under 0.05 eV Å. The fit gives about 0.005, which is too small to be resolved here.", "The remaining notes are on the crystal's structure and ground state.", "The crystal's relaxation moved far from the starting structure."]}, "run_times": {"this_property": ["r²SCAN single point, 2 runs (16 atoms): 13 s (48 k-points) and 28 s (180 k-points) on 4 vCPUs (Intel Xeon).", "r²SCAN single point with band energies, 2 runs (16 atoms, 48 k-points): 13 s (bands at 14 k-points) and 30 s (bands at 56 k-points) on 4 vCPUs (Intel Xeon).", "r²SCAN+SOC single point with band energies (16 atoms, 48 k-points, with a search for the band edges over many further k-points): 22 s on 16 vCPUs (AMD EPYC).", "Together these used 11 vCPU-minutes."]}}